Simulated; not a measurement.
{"formula": "MoB2", "space_group": "R-3m", "property": "phonon-limited electrical resistivity", "method": {"name": "Harmonic phonons and their coupling to the electrons by linear response in r²SCAN, without spin–orbit coupling, and then the Boltzmann equation, whose result our own script scales to the converged plasma energy", "program": "dft", "known_error": "In our tests it gave 0.35 to 1.6 times the measured resistivities of 37 compounds, and typically 0.85 times."}, "notes": ["The mesh of phonons stands for a supercell 11 Å wide. The electrons' smearing of 0.4 eV, with which the phonons were calculated, can hide a weak charge-density wave. For the sums over the Fermi surface, the phonons and their coupling were interpolated onto a much denser mesh.", "The resistivity that is given without an axis is the inverse of the conductivity's mean over directions, the mean free path is a mean too, and the plasma energy a root mean square.", "In our tests on 20 superconductors, λ in r²SCAN was typically 1.5 times the value inferred from experiment."], "caution": "Some of these results are doubtful; see the notes after them.", "structure": {"cell": {"a": 3.014, "c": 20.861}, "sites": [["Mo", "6c", 0, 0, 0.0755], ["B", "6c", 0, 0, 0.1816], ["B", "6c", 0, 0, 0.3322]], "relaxed_in": "r²SCAN", "starting_structure": "a calculated one from the Materials Project"}, "values": {"resistivity_300K_microohm_cm": 9.9, "resistivity_by_axis_300K_microohm_cm": {"a": 13, "c": 6.5}, "resistivity_rise_300K_percent_per_K": 0.46, "resistivity_77K_microohm_cm": 0.67, "resistivity_of_8nm_wire_along_best_of_three_axes_300K_microohm_cm": 12, "current_weighted_mean_free_path_300K_nm": 9.6, "drude_lifetime_300K_fs": 13, "electronic_thermal_conductivity_by_wiedemann_franz_300K_W_per_m_K": 74, "plasma_energy_eV": 6.3, "plasma_energy_by_axis_eV": {"a": 5.6, "c": 7.5}, "root_mean_square_fermi_speed_1e6_m_per_s": 0.67, "states_of_both_spins_at_fermi_level_per_eV_per_atom": 0.3, "electron_phonon_coupling_lambda": 0.4, "transport_electron_phonon_coupling": 0.44, "phonon_energy_below_which_half_of_the_transport_coupling_lies_meV": 28, "phonon_energy_below_which_half_of_the_resistivity_at_77K_lies_meV": 26}, "measured": ["Measured on MoB2 (phase not stated): resistivity 45 μΩ cm (293 K).", "Measured on MoB2 (hexagonal, P6/mmm): resistivity 45 μΩ cm."], "ground_state": {"method": "r²SCAN", "program": "dft", "energy_above_hull_meV_per_atom": 0, "magnetic_order": "none"}, "notes_on_the_results": {"notes": ["In μΩ cm, the resistivity is 1207 times the transport coupling, λ_tr, over the square of the plasma energy in eV, times 0.80 for how fully 300 K excites the phonons, and times 0.93 for the rest: the current favours the states that scatter least, and the bands change within kT of the Fermi level. The rise with temperature and the value at 77 K are by Ziman's formula, which at 77 K lay 10 to 80% above the full Boltzmann equation in our tests.", "The wire is a square one along c, the best of three directions at right angles, whose walls scatter every electron diffusely. Wires in other directions may differ: in our two tests on cubic metals, they gave up to 7% more in NiAl, and about twice as much in ReO₃.", "The mean free path isn't scaled to the converged plasma energy, and its convergence with the mesh for the Fermi surface wasn't checked. With an eighth of the points on the mesh for the Fermi surface, the resistivity comes out 2% higher, and changes by up to 2% along single directions, and the wire's differs by 1%. The full mesh's density of states is within 3% of the converged one. The phonons' own mesh wasn't refined. The phonons were calculated directly at none of the wavevectors that would double the primitive cell, so an instability there could be missed."]}, "run_times": {"this_property": ["r²SCAN single point, 2 runs (6 atoms): 7 s (200 k-points) and 14 s (2,000 k-points) on 4 vCPUs (AMD EPYC).", "r²SCAN relaxation (6 atoms, 784 k-points, 4 steps): 12 s on 4 vCPUs (AMD EPYC).", "r²SCAN DFPT electron–phonon coupling with its ground state, Boltzmann resistivity and Eliashberg equations (6 atoms, 675 k-points, 25-point q-mesh, 12,800-point fine k- and q-mesh): 48 min on 16 vCPUs (AMD EPYC).", "Together these used 13 vCPU-hours."]}}